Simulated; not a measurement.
{"pair": "Cu–Tc", "atomic_numbers": [29, 43], "series": ["Short-range repulsion between Cu and another atom", "Short-range repulsion between Tc and another atom"], "about": "The energy of two neutral atoms as they're pushed together, over that of the separate atoms in the same method. It sets how an ion scatters and slows in plasma etching, sputtering and implantation. Each value is that of the lowest electronic state found with the nuclei at rest. A real collision can be too fast to stay in that state, and can eject electrons, and in a solid the neighbours change the last few eV.", "method": "All-electron calculations in PySCF, spin-unrestricted, with scalar relativity (spin-free X2C), Gaussian nuclei, density fitting and no spin–orbit coupling. The basis is Dyall's uncontracted all-electron triple-zeta one, to which we added even-tempered diffuse functions, and d and f functions in its gaps. It has no counterpoise correction. Of the functionals, r²SCAN is the main one, and only ωB97M-V has a term for dispersion.", "search": "At each distance r²SCAN searched the spins and the numbers of filled σ, π, δ and φ orbitals, in the like double-zeta basis, with real orbitals and the symmetry C2v. It moved one electron at a time, tried the neighbouring distances' configurations and orbitals, and tried opposite spins on the two atoms. The other methods ranked up to twelve of its configurations within 2 eV of its lowest, in that basis. Its own lowest few and each of theirs were then run in the triple-zeta basis, where each method gives its lowest. They all start from r²SCAN's orbitals, so they can miss a state that it puts higher or lacks, as where Hartree–Fock would part the two spins further, or slide into another of the same symmetry. No solution's stability was tested, so one may be a saddle point, and too high. For each free atom, up to eight within 2 eV were run in every method. A d-block atom was also run from every high-spin filling of its s and d orbitals, and of their hybrids. Under about 100 eV, Hartree–Fock then made a like search of its own for the pair, and gives the lower of its two results. MP2 and CCSD(T) weren't run on that search's states. Since r²SCAN doesn't keep Tc's d⁵s², every method, with MP2 and CCSD(T), was also run under about 15 eV from the free atoms' Hartree–Fock orbitals, with Tc in that state and any spins opposed, and gives its lowest result.", "correlated_methods": "CCSD(T) is unrestricted MP2 in the triple-zeta basis, plus the difference between CCSD(T) and MP2 in the double-zeta one, without its highest empty orbitals. For the pair it's the lowest over the configurations that are lowest in r²SCAN, ωB97M-V or MP2. A run with an amplitude over 0.6 has broken down, and isn't counted, for the pair or for an atom. CCSD(T) also needs the same Hartree–Fock determinant in both bases. So under 100 eV it isn't given where a jump in the difference between their MP2 correlation energies suggests otherwise, as at about 0.2% of points. MP2 and CCSD(T) correlate the outer 34 of the 72 electrons, and are given only at distances where a gap still lies between those and the rest. In MP2 tests of four heavy pairs that freeze shallow shells, that raised the repulsion by up to 4% at 20 to 110 eV, and by up to 16% at a few eV.", "formulas": "ZBL, Kr–C and Molière aren't calculations of this pair. They're the general screened Coulomb formulas that simulators of sputtering and implantation use, with the last two on Firsov's screening length, as in SDTrimSP's manual (Mutzke et al., report IPP 2019-02).", "numerical_checks": "A sample of 89 pairs was searched again, about twice as widely. Atoms with open d shells are the hardest to search, and there is one such atom in 39 of those pairs, and two in 14. Of the sample's 1845 distances, the second search was over 0.05 eV lower at 5 (at worst by 0.08 eV, for Mg–La at 2.2 Å, or 4% of its energy of 2.11 eV), and the first at 4 (at worst by 0.12 eV, for Br–Zr at 2 Å, or 7.1% of its energy of -1.67 eV). At 24 test geometries of 12 pairs, a much finer grid, exact integrals on the same density, and dropping fewer nearly dependent functions each moved r²SCAN's repulsion by at most 0.004 eV, and at most 0.7%.", "lab_check": "This sort of pair hasn't been checked against measurements, which we have only for pairs of noble gases. Pairs of noble gases missed our check against 26 curves of 14 pairs, which were fitted to the scattering of fast beams between 1954 and 1974, and mostly come from one review (Leonas, Sov. Phys. Usp. 15, 266 (1973)). At the middles of those curves, from 0.4 to 78 eV, r²SCAN's closest approach is off by a mean 5.4% (the mark was 5%, the signed mean is +3.7% and the worst 13%), CCSD(T)'s by 5.4% and the ZBL formula's by 9.7%. In its changes between pairs, of a mean 0.61 Å, r²SCAN is off by 21% (the mark was a third), with the right sign in 219 of the 222 over 0.1 Å.", "doubts": ["Some of these results are doubtful; see the notes after them."], "free_atoms_in_r²SCAN": {"Cu": {"spin": 1, "highest_filled_level_eV": -4.91}, "Tc": {"spin": 5, "highest_filled_level_eV": -3.62}}, "energies_eV": [{"distance_Å": 0.3, "r²SCAN": 7969.8, "LDA": 7951.1, "PBE0": 7965.1, "ωB97M-V": 7969.7, "Hartree–Fock": 7975.1, "MP2": 7976.0, "CCSD(T)": 7974.9, "ZBL": 8097.6, "Kr–C": 7910.6, "Molière": 8272.5}, {"distance_Å": 0.35, "r²SCAN": 5358.4, "LDA": 5343.5, "PBE0": 5355.5, "ωB97M-V": 5359.0, "Hartree–Fock": 5365.1, "MP2": 5363.9, "CCSD(T)": 5363.5, "ZBL": 5457.0, "Kr–C": 5344.0, "Molière": 5828.5}, {"distance_Å": 0.4, "r²SCAN": 3711.0, "LDA": 3698.4, "PBE0": 3708.2, "ωB97M-V": 3711.1, "Hartree–Fock": 3714.9, "MP2": 3716.1, "CCSD(T)": 3714.7, "ZBL": 3804.2, "Kr–C": 3725.1, "Molière": 4238.2}, {"distance_Å": 0.45, "r²SCAN": 2646.9, "LDA": 2636.5, "PBE0": 2644.6, "ωB97M-V": 2647.1, "Hartree–Fock": 2650.2, "MP2": 2651.5, "CCSD(T)": 2650.0, "ZBL": 2725.1, "Kr–C": 2663.0, "Molière": 3152.3}, {"distance_Å": 0.5, "r²SCAN": 1945.3, "LDA": 1936.7, "PBE0": 1943.9, "ωB97M-V": 1945.9, "Hartree–Fock": 1949.2, "MP2": 1949.9, "CCSD(T)": 1948.7, "ZBL": 1996.0, "Kr–C": 1944.0, "Molière": 2384.1}, {"distance_Å": 0.6, "r²SCAN": 1036.3, "LDA": 1030.6, "PBE0": 1035.3, "ωB97M-V": 1036.8, "Hartree–Fock": 1038.2, "MP2": 1038.8, "CCSD(T)": 1037.7, "ZBL": 1127.9, "Kr–C": 1089.6, "Molière": 1412.5}, {"distance_Å": 0.7, "r²SCAN": 561.9, "LDA": 558.0, "PBE0": 561.4, "ωB97M-V": 562.4, "Hartree–Fock": 563.3, "MP2": 563.6, "CCSD(T)": 562.7, "ZBL": 671.7, "Kr–C": 643.5, "Molière": 864.4}, {"distance_Å": 0.8, "r²SCAN": 322.3, "LDA": 319.3, "PBE0": 322.1, "ωB97M-V": 322.8, "Hartree–Fock": 324.1, "MP2": 323.6, "CCSD(T)": 323.0, "ZBL": 415.8, "Kr–C": 395.1, "Molière": 540.8}, {"distance_Å": 0.9, "r²SCAN": 193.4, "LDA": 190.7, "PBE0": 193.3, "ωB97M-V": 193.8, "Hartree–Fock": 196.0, "MP2": 194.6, "CCSD(T)": 194.2, "ZBL": 265.3, "Kr–C": 249.8, "Molière": 343.9}, {"distance_Å": 1.0, "r²SCAN": 118.9, "LDA": 116.3, "PBE0": 119.0, "ωB97M-V": 119.3, "Hartree–Fock": 122.5, "MP2": 119.9, "CCSD(T)": 119.9, "ZBL": 173.5, "Kr–C": 161.5, "Molière": 221.5}, {"distance_Å": 1.1, "r²SCAN": 73.73, "LDA": 71.25, "PBE0": 73.98, "ωB97M-V": 74.26, "Hartree–Fock": 78.42, "MP2": 74.41, "CCSD(T)": 74.85, "ZBL": 116.0, "Kr–C": 106.1, "Molière": 144.1}, {"distance_Å": 1.2, "r²SCAN": 45.9, "LDA": 43.48, "PBE0": 46.27, "ωB97M-V": 46.46, "Hartree–Fock": 51.41, "MP2": 46.18, "CCSD(T)": 46.99, "ZBL": 78.98, "Kr–C": 70.65, "Molière": 94.52}, {"distance_Å": 1.3, "r²SCAN": 28.74, "LDA": 26.39, "PBE0": 29.17, "ωB97M-V": 29.31, "Hartree–Fock": 34.56, "MP2": 28.71, "CCSD(T)": 29.71, "ZBL": 54.71, "Kr–C": 47.51, "Molière": 62.44}, {"distance_Å": 1.4, "r²SCAN": 17.83, "LDA": 15.9, "PBE0": 18.53, "ωB97M-V": 18.72, "Hartree–Fock": 23.77, "MP2": 17.95, "CCSD(T)": 19.02, "ZBL": 38.5, "Kr–C": 32.22, "Molière": 41.49}, {"distance_Å": 1.5, "r²SCAN": 10.79, "LDA": 9.139, "PBE0": 11.52, "ωB97M-V": 11.83, "Hartree–Fock": 15.94, "MP2": 11.52, "CCSD(T)": 12.03, "ZBL": 27.49, "Kr–C": 21.99, "Molière": 27.72}, {"distance_Å": 1.6, "r²SCAN": 6.014, "LDA": 4.597, "PBE0": 6.779, "ωB97M-V": 7.126, "Hartree–Fock": 10.77, "MP2": 6.994, "CCSD(T)": 7.309, "ZBL": 19.89, "Kr–C": 15.09, "Molière": 18.6}, {"distance_Å": 1.8, "r²SCAN": 0.915, "LDA": -0.282, "PBE0": 1.553, "ωB97M-V": 1.898, "Hartree–Fock": 5.002, "MP2": 1.788, "CCSD(T)": 2.052, "ZBL": 10.78, "Kr–C": 7.198, "Molière": 8.465}, {"distance_Å": 2.0, "r²SCAN": -1.105, "LDA": -2.122, "PBE0": -0.607, "ωB97M-V": -0.32, "Hartree–Fock": 2.23, "MP2": -0.346, "CCSD(T)": -0.162, "ZBL": 6.075, "Kr–C": 3.481, "Molière": 3.902}, {"distance_Å": 2.2, "r²SCAN": -1.896, "LDA": -2.635, "PBE0": -1.415, "ωB97M-V": -1.263, "Hartree–Fock": 0.834, "MP2": -1.153, "CCSD(T)": -0.984, "ZBL": 3.533, "Kr–C": 1.702, "Molière": 1.817}], "closest_approach": {"about": "The turning point of a head-on collision with that energy in the centre-of-mass frame, by interpolating each method's energies.", "values": [{"energy_eV": 1, "distance_Å": {"r²SCAN": 1.794, "LDA": 1.726, "PBE0": 1.837, "ωB97M-V": 1.862, "Hartree–Fock": 2.166, "MP2": 1.855, "CCSD(T)": 1.873, "ZBL": 2.701, "Kr–C": 2.35, "Molière": 2.358}, "formulas'_errors_in_%_of_r²SCAN's_distance": {"ZBL": 50.5, "Kr–C": 31.0, "Molière": 31.4}, "of_the_methods_but_Hartree–Fock": {"spread_in_%_of_r²SCAN's_distance": 8.2, "against_ZBL": "all stop the atoms closer together"}}, {"energy_eV": 3, "distance_Å": {"r²SCAN": 1.695, "LDA": 1.648, "PBE0": 1.725, "ωB97M-V": 1.741, "Hartree–Fock": 1.93, "MP2": 1.735, "CCSD(T)": 1.749, "ZBL": 2.262, "Kr–C": 2.041, "Molière": 2.069}, "formulas'_errors_in_%_of_r²SCAN's_distance": {"ZBL": 33.4, "Kr–C": 20.4, "Molière": 22.0}, "of_the_methods_but_Hartree–Fock": {"spread_in_%_of_r²SCAN's_distance": 5.9, "against_ZBL": "all stop the atoms closer together"}}, {"energy_eV": 10, "distance_Å": {"r²SCAN": 1.514, "LDA": 1.485, "PBE0": 1.528, "ωB97M-V": 1.534, "Hartree–Fock": 1.619, "MP2": 1.53, "CCSD(T)": 1.538, "ZBL": 1.825, "Kr–C": 1.711, "Molière": 1.757}, "formulas'_errors_in_%_of_r²SCAN's_distance": {"ZBL": 20.6, "Kr–C": 13.0, "Molière": 16.1}, "of_the_methods_but_Hartree–Fock": {"spread_in_%_of_r²SCAN's_distance": 3.5, "against_ZBL": "all stop the atoms closer together"}}, {"energy_eV": 30, "distance_Å": {"r²SCAN": 1.291, "LDA": 1.274, "PBE0": 1.294, "ωB97M-V": 1.295, "Hartree–Fock": 1.338, "MP2": 1.291, "CCSD(T)": 1.298, "ZBL": 1.474, "Kr–C": 1.419, "Molière": 1.48}, "formulas'_errors_in_%_of_r²SCAN's_distance": {"ZBL": 14.2, "Kr–C": 9.9, "Molière": 14.7}, "of_the_methods_but_Hartree–Fock": {"spread_in_%_of_r²SCAN's_distance": 1.8, "against_ZBL": "all stop the atoms closer together"}}, {"energy_eV": 100, "distance_Å": {"r²SCAN": 1.036, "LDA": 1.031, "PBE0": 1.036, "ωB97M-V": 1.037, "Hartree–Fock": 1.045, "MP2": 1.038, "CCSD(T)": 1.038, "ZBL": 1.138, "Kr–C": 1.114, "Molière": 1.187}, "formulas'_errors_in_%_of_r²SCAN's_distance": {"ZBL": 9.8, "Kr–C": 7.6, "Molière": 14.5}, "of_the_methods_but_Hartree–Fock": {"spread_in_%_of_r²SCAN's_distance": 0.7, "against_ZBL": "all stop the atoms closer together"}}, {"energy_eV": 300, "distance_Å": {"r²SCAN": 0.814, "LDA": 0.812, "PBE0": 0.813, "ωB97M-V": 0.814, "Hartree–Fock": 0.815, "MP2": 0.814, "CCSD(T)": 0.814, "ZBL": 0.872, "Kr–C": 0.859, "Molière": 0.931}, "formulas'_errors_in_%_of_r²SCAN's_distance": {"ZBL": 7.2, "Kr–C": 5.6, "Molière": 14.4}, "of_the_methods_but_Hartree–Fock": {"spread_in_%_of_r²SCAN's_distance": 0.3, "against_ZBL": "all stop the atoms closer together"}}, {"energy_eV": 1000, "distance_Å": {"r²SCAN": 0.606, "LDA": 0.605, "PBE0": 0.606, "ωB97M-V": 0.606, "Hartree–Fock": 0.606, "MP2": 0.606, "CCSD(T)": 0.606, "ZBL": 0.622, "Kr–C": 0.616, "Molière": 0.67}, "formulas'_errors_in_%_of_r²SCAN's_distance": {"ZBL": 2.8, "Kr–C": 1.6, "Molière": 10.6}, "of_the_methods_but_Hartree–Fock": {"spread_in_%_of_r²SCAN's_distance": 0.2, "against_ZBL": "all stop the atoms closer together"}}, {"energy_eV": 3000, "distance_Å": {"r²SCAN": 0.4309, "LDA": 0.4304, "PBE0": 0.4308, "ωB97M-V": 0.4309, "Hartree–Fock": 0.4311, "MP2": 0.4312, "CCSD(T)": 0.4311, "ZBL": 0.4352, "Kr–C": 0.4319, "Molière": 0.4587}, "formulas'_errors_in_%_of_r²SCAN's_distance": {"ZBL": 1.0, "Kr–C": 0.2, "Molière": 6.4}, "of_the_methods_but_Hartree–Fock": {"spread_in_%_of_r²SCAN's_distance": 0.2, "against_ZBL": "all stop the atoms closer together"}}]}, "momentum_transfer_cross_section": {"about": "The classical scattering integral of 1 − cos θ over the impact area, at that energy in the centre-of-mass frame, by our own quadrature. A calculated curve counts only where it's positive, so the pair's attraction is left out. The nuclear stopping is the energy that the moving atom loses to one at rest, integrated over the impact area, and so is that area times half its loss in a head-on collision. It's for the elements' mean masses, and leaves out electronic stopping.", "values": [{"energy_eV": 100, "area_Å²": {"r²SCAN": 3.89, "LDA": 3.84, "PBE0": 3.89, "ωB97M-V": 3.89, "MP2": 3.89, "CCSD(T)": 3.91, "ZBL": 4.76, "Kr–C": 4.53, "Molière": 5.06}, "formulas'_errors_in_%_of_r²SCAN's_area": {"ZBL": 22.2, "Kr–C": 16.4, "Molière": 30.1}, "nuclear_stopping": {"Cu on Tc": {"energy_in_the_laboratory_eV": 165, "eV_Å²": {"r²SCAN": 306.0, "ZBL": 374.0}}, "Tc on Cu": {"energy_in_the_laboratory_eV": 254, "eV_Å²": {"r²SCAN": 472.0, "ZBL": 577.0}}}}, {"energy_eV": 300, "area_Å²": {"r²SCAN": 2.46, "LDA": 2.45, "PBE0": 2.46, "ωB97M-V": 2.46, "MP2": 2.47, "CCSD(T)": 2.46, "ZBL": 2.87, "Kr–C": 2.78, "Molière": 3.22}, "formulas'_errors_in_%_of_r²SCAN's_area": {"ZBL": 16.3, "Kr–C": 12.9, "Molière": 30.8}, "nuclear_stopping": {"Cu on Tc": {"energy_in_the_laboratory_eV": 495, "eV_Å²": {"r²SCAN": 582.0, "ZBL": 677.0}}, "Tc on Cu": {"energy_in_the_laboratory_eV": 762, "eV_Å²": {"r²SCAN": 896.0, "ZBL": 1040.0}}}}, {"energy_eV": 1000, "area_Å²": {"r²SCAN": 1.39, "LDA": 1.39, "PBE0": 1.39, "ωB97M-V": 1.39, "MP2": 1.39, "CCSD(T)": 1.39, "ZBL": 1.52, "Kr–C": 1.48, "Molière": 1.76}, "formulas'_errors_in_%_of_r²SCAN's_area": {"ZBL": 9.3, "Kr–C": 6.8, "Molière": 26.8}, "nuclear_stopping": {"Cu on Tc": {"energy_in_the_laboratory_eV": 1649, "eV_Å²": {"r²SCAN": 1090.0, "ZBL": 1200.0}}, "Tc on Cu": {"energy_in_the_laboratory_eV": 2541, "eV_Å²": {"r²SCAN": 1680.0, "ZBL": 1840.0}}}}, {"energy_eV": 3000, "area_Å²": {"r²SCAN": 0.757, "LDA": 0.755, "PBE0": 0.757, "ωB97M-V": 0.757, "MP2": 0.758, "CCSD(T)": 0.758, "ZBL": 0.776, "Kr–C": 0.762, "Molière": 0.886}, "formulas'_errors_in_%_of_r²SCAN's_area": {"ZBL": 2.5, "Kr–C": 0.7, "Molière": 17.0}, "nuclear_stopping": {"Cu on Tc": {"energy_in_the_laboratory_eV": 4947, "eV_Å²": {"r²SCAN": 1790.0, "ZBL": 1830.0}}, "Tc on Cu": {"energy_in_the_laboratory_eV": 7622, "eV_Å²": {"r²SCAN": 2750.0, "ZBL": 2820.0}}}}]}, "electronic_states": {"about": "In r²SCAN. The screening is the energy as a share of the bare nuclei's repulsion. The spin is the excess of electrons with one spin over those with the other, or 2S. Where S² is well over S(S + 1), the determinant mixes several spin states, and its spin needn't be the true ground state's. Other methods' spins are given where their lowest configuration's differs. A dipole is positive if the second atom's end is. The next configuration's energy is over the lowest's, and is given only where one that was run lies within 1 eV. It has to differ in its numbers of σ, π, δ or φ electrons, or of doubly filled orbitals.", "values": [{"distance_Å": 0.3, "screening": 0.133, "electrons": "29 σ, 31 π, 12 δ", "spin": 2, "S²": 2.01, "highest_filled_level_eV": -3.16, "dipole_D": -0.35, "next_configuration_eV": 0.39, "starts_tried": 15}, {"distance_Å": 0.35, "screening": 0.104, "electrons": "29 σ, 31 π, 12 δ", "spin": 2, "S²": 2.01, "highest_filled_level_eV": -4.2, "dipole_D": 0.61, "spin_in_other_methods": {"ωB97M-V": 0, "MP2": 0}, "next_configuration_eV": 0.13, "starts_tried": 15}, {"distance_Å": 0.4, "screening": 0.0827, "electrons": "28 σ, 32 π, 12 δ", "spin": 0, "S²": 0.0, "highest_filled_level_eV": -3.96, "dipole_D": 5.09, "spin_in_other_methods": {"Hartree–Fock": 2}, "next_configuration_eV": 0.09, "starts_tried": 15}, {"distance_Å": 0.45, "screening": 0.0663, "electrons": "28 σ, 32 π, 12 δ", "spin": 0, "S²": 0.0, "highest_filled_level_eV": -4.26, "dipole_D": 4.54, "spin_in_other_methods": {"Hartree–Fock": 2}, "next_configuration_eV": 0.35, "starts_tried": 14}, {"distance_Å": 0.5, "screening": 0.0542, "electrons": "29 σ, 31 π, 12 δ", "spin": 2, "S²": 2.01, "highest_filled_level_eV": -4.42, "dipole_D": 2.89, "spin_in_other_methods": {"ωB97M-V": 0, "MP2": 0, "CCSD(T)": 0}, "next_configuration_eV": 0.08, "starts_tried": 18}, {"distance_Å": 0.6, "screening": 0.0346, "electrons": "30 σ, 30 π, 12 δ", "spin": 2, "S²": 2.02, "highest_filled_level_eV": -4.64, "dipole_D": 3.28, "starts_tried": 22}, {"distance_Å": 0.7, "screening": 0.0219, "electrons": "30 σ, 30 π, 12 δ", "spin": 2, "S²": 2.02, "highest_filled_level_eV": -4.26, "dipole_D": 3.4, "starts_tried": 19}, {"distance_Å": 0.8, "screening": 0.0144, "electrons": "30 σ, 30 π, 12 δ", "spin": 2, "S²": 2.02, "highest_filled_level_eV": -4.49, "dipole_D": 3.75, "starts_tried": 17}, {"distance_Å": 0.9, "screening": 0.00969, "electrons": "30 σ, 30 π, 12 δ", "spin": 2, "S²": 2.03, "highest_filled_level_eV": -4.61, "dipole_D": 3.86, "starts_tried": 22}, {"distance_Å": 1.0, "screening": 0.00662, "electrons": "30 σ, 30 π, 12 δ", "spin": 2, "S²": 2.05, "highest_filled_level_eV": -4.62, "dipole_D": 3.73, "starts_tried": 22}, {"distance_Å": 1.1, "screening": 0.00452, "electrons": "30 σ, 30 π, 12 δ", "spin": 2, "S²": 2.04, "highest_filled_level_eV": -4.56, "dipole_D": 3.53, "starts_tried": 20}, {"distance_Å": 1.2, "screening": 0.00307, "electrons": "30 σ, 30 π, 12 δ", "spin": 2, "S²": 2.03, "highest_filled_level_eV": -4.16, "dipole_D": 3.3, "next_configuration_eV": 0.58, "starts_tried": 17}, {"distance_Å": 1.3, "screening": 0.00208, "electrons": "30 σ, 30 π, 12 δ", "spin": 2, "S²": 2.01, "highest_filled_level_eV": -3.74, "dipole_D": 2.98, "spin_in_other_methods": {"Hartree–Fock": 4}, "next_configuration_eV": 0.09, "starts_tried": 23}, {"distance_Å": 1.4, "screening": 0.00139, "electrons": "30 σ, 31 π, 11 δ", "spin": 2, "S²": 2.04, "highest_filled_level_eV": -3.68, "dipole_D": 2.91, "spin_in_other_methods": {"Hartree–Fock": 4}, "next_configuration_eV": 0.1, "starts_tried": 21}, {"distance_Å": 1.5, "screening": 0.000901, "electrons": "31 σ, 30 π, 11 δ", "spin": 4, "S²": 6.02, "highest_filled_level_eV": -3.77, "dipole_D": 1.44, "spin_in_other_methods": {"ωB97M-V": 2, "Hartree–Fock": 6}, "next_configuration_eV": 0.06, "starts_tried": 22}, {"distance_Å": 1.6, "screening": 0.000536, "electrons": "31 σ, 31 π, 10 δ", "spin": 4, "S²": 6.1, "highest_filled_level_eV": -3.54, "dipole_D": 1.84, "spin_in_other_methods": {"Hartree–Fock": 6}, "next_configuration_eV": 0.16, "starts_tried": 19}, {"distance_Å": 1.8, "screening": 9.17e-05, "electrons": "31 σ, 31 π, 10 δ", "spin": 4, "S²": 6.11, "highest_filled_level_eV": -3.36, "dipole_D": 1.5, "spin_in_other_methods": {"Hartree–Fock": 6, "MP2": 6}, "next_configuration_eV": 0.18, "starts_tried": 20}, {"distance_Å": 2.0, "screening": -0.000123, "electrons": "31 σ, 31 π, 10 δ", "spin": 4, "S²": 6.11, "highest_filled_level_eV": -3.28, "dipole_D": 1.29, "spin_in_other_methods": {"Hartree–Fock": 6, "MP2": 6}, "next_configuration_eV": 0.0, "starts_tried": 20}, {"distance_Å": 2.2, "screening": -0.000232, "electrons": "32 σ, 30 π, 10 δ", "spin": 6, "S²": 12.04, "highest_filled_level_eV": -4.06, "dipole_D": 1.21, "spin_in_other_methods": {"LDA": 4, "PBE0": 4, "ωB97M-V": 4}, "next_configuration_eV": 0.13, "starts_tried": 22}]}, "convergence_with_the_basis": [{"distance_Å": 0.45, "r²SCAN_eV": {"double_zeta": 2681.0, "triple_zeta": 2646.9, "quadruple_zeta": 2642.2}, "triple_over_quadruple_in_%": 0.2}, {"distance_Å": 0.8, "r²SCAN_eV": {"double_zeta": 325.9, "triple_zeta": 322.3, "quadruple_zeta": 321.4}, "triple_over_quadruple_in_%": 0.3}, {"distance_Å": 1.3, "r²SCAN_eV": {"double_zeta": 29.29, "triple_zeta": 28.74, "quadruple_zeta": 28.56}, "triple_over_quadruple_in_%": 0.6}, {"distance_Å": 1.6, "r²SCAN_eV": {"double_zeta": 6.13, "triple_zeta": 6.014, "quadruple_zeta": 5.993}, "triple_over_quadruple_in_%": 0.4}], "against_VASP": {"about": "How close VASP's PAW files can come. These are other runs than those above: r²SCAN without spin and with Fermi smearing of 0.3 eV, for the pair and its atoms, so that both codes treat spin and occupations alike. The values are free energies. VASP had its PBE-made files, a cubic box of 11 Å and the stated cutoff. Its error is against PySCF with all electrons, and includes those of its frozen cores, its overlapping spheres, its cutoff and its box, and that of PySCF's basis. The box's reached 3.5% in tests with Cs, at 3 eV. VASP's error is given as a percentage only where the all-electron repulsion is over 3 eV. A null is a run that didn't converge or finish, as VASP's may not where its spheres overlap far.", "values": [{"distance_Å": 1.0, "all_electrons_eV": 116.5, "VASP_eV": {"Cu and Tc at 400 eV": 9.307, "Cu_pv and Tc_pv at 400 eV": 103.7, "Cu_sv_GW and Tc_sv_GW at 900 eV": 142.5}, "error_in_%": {"Cu and Tc at 400 eV": -92.0, "Cu_pv and Tc_pv at 400 eV": -11.0, "Cu_sv_GW and Tc_sv_GW at 900 eV": 22.3}}, {"distance_Å": 1.1, "all_electrons_eV": 71.22, "VASP_eV": {"Cu and Tc at 400 eV": 4.258, "Cu_pv and Tc_pv at 400 eV": 56.64, "Cu_sv_GW and Tc_sv_GW at 900 eV": 80.44}, "error_in_%": {"Cu and Tc at 400 eV": -94.0, "Cu_pv and Tc_pv at 400 eV": -20.5, "Cu_sv_GW and Tc_sv_GW at 900 eV": 12.9}}, {"distance_Å": 1.2, "all_electrons_eV": 43.27, "VASP_eV": {"Cu and Tc at 400 eV": 3.865, "Cu_pv and Tc_pv at 400 eV": 33.53, "Cu_sv_GW and Tc_sv_GW at 900 eV": 46.41}, "error_in_%": {"Cu and Tc at 400 eV": -91.1, "Cu_pv and Tc_pv at 400 eV": -22.5, "Cu_sv_GW and Tc_sv_GW at 900 eV": 7.3}}, {"distance_Å": 1.3, "all_electrons_eV": 25.92, "VASP_eV": {"Cu and Tc at 400 eV": 4.489, "Cu_pv and Tc_pv at 400 eV": 21.65, "Cu_sv_GW and Tc_sv_GW at 900 eV": 26.89}, "error_in_%": {"Cu and Tc at 400 eV": -82.7, "Cu_pv and Tc_pv at 400 eV": -16.5, "Cu_sv_GW and Tc_sv_GW at 900 eV": 3.7}}, {"distance_Å": 1.4, "all_electrons_eV": 15.12, "VASP_eV": {"Cu and Tc at 400 eV": 4.548, "Cu_pv and Tc_pv at 400 eV": 14.25, "Cu_sv_GW and Tc_sv_GW at 900 eV": 15.37}, "error_in_%": {"Cu and Tc at 400 eV": -69.9, "Cu_pv and Tc_pv at 400 eV": -5.8, "Cu_sv_GW and Tc_sv_GW at 900 eV": 1.6}}, {"distance_Å": 1.5, "all_electrons_eV": 8.316, "VASP_eV": {"Cu and Tc at 400 eV": 3.666, "Cu_pv and Tc_pv at 400 eV": 8.793, "Cu_sv_GW and Tc_sv_GW at 900 eV": 8.379}, "error_in_%": {"Cu and Tc at 400 eV": -55.9, "Cu_pv and Tc_pv at 400 eV": 5.7, "Cu_sv_GW and Tc_sv_GW at 900 eV": 0.8}}, {"distance_Å": 1.6, "all_electrons_eV": 3.985, "VASP_eV": {"Cu and Tc at 400 eV": 2.118, "Cu_pv and Tc_pv at 400 eV": 4.6, "Cu_sv_GW and Tc_sv_GW at 900 eV": 4.01}, "error_in_%": {"Cu and Tc at 400 eV": -46.9, "Cu_pv and Tc_pv at 400 eV": 15.4, "Cu_sv_GW and Tc_sv_GW at 900 eV": 0.6}}, {"distance_Å": 1.8, "all_electrons_eV": -0.566, "VASP_eV": {"Cu and Tc at 400 eV": -0.857, "Cu_pv and Tc_pv at 400 eV": -0.416, "Cu_sv_GW and Tc_sv_GW at 900 eV": -0.561}}, {"distance_Å": 2.0, "all_electrons_eV": -2.317, "VASP_eV": {"Cu and Tc at 400 eV": -2.348, "Cu_pv and Tc_pv at 400 eV": -2.298, "Cu_sv_GW and Tc_sv_GW at 900 eV": -2.316}}, {"distance_Å": 2.2, "all_electrons_eV": -2.802, "VASP_eV": {"Cu and Tc at 400 eV": -2.782, "Cu_pv and Tc_pv at 400 eV": -2.795, "Cu_sv_GW and Tc_sv_GW at 900 eV": -2.799}}]}, "notes_on_the_results": {"doubts": ["r²SCAN's lowest free Tc atom has a hybrid of s and dz², where Hartree–Fock's and CCSD(T)'s is d⁵s². So their curves end in unlike atoms, and r²SCAN's last few eV are less sure, as are the formulas' errors against them.", "At 0.9, 1, 1.1, 1.2, 1.5 Å a coupled-cluster amplitude is over 0.25, so one determinant describes the pair poorly, and MP2 and CCSD(T) are less sure there."]}, "run_times": ["a free atom's levels in PySCF, in r²SCAN and then Hartree–Fock, to choose its frozen core, 2 runs (1 atoms): 3 to 6 s each on 16 vCPUs (AMD EPYC).", "all-electron runs of a free atom in PySCF: a search of its configurations in r²SCAN, and then LDA, PBE0, ωB97M-V, Hartree–Fock, MP2 and CCSD(T), 2 runs (1 atoms): 32 to 128 s each on 16 vCPUs (AMD EPYC).", "all-electron runs of the pair at each distance in PySCF: a search of its configurations in r²SCAN, and then LDA, PBE0, ωB97M-V, Hartree–Fock, MP2 and CCSD(T) (2 atoms): 8,232 s on 32 vCPUs (Intel Xeon).", "a search of the pair's configurations, in all-electron Hartree–Fock in PySCF (2 atoms): 3,175 s on 16 vCPUs (AMD EPYC).", "all-electron runs of a free atom in PySCF, from each high-spin filling of its s and d orbitals: r²SCAN, LDA, PBE0, ωB97M-V, Hartree–Fock, MP2 and CCSD(T), 2 runs (1 atoms): 25 to 650 s each on 16 vCPUs (Intel Xeon).", "all-electron runs of the pair in PySCF, in each method, from its free atoms' Hartree–Fock orbitals (2 atoms): 2,107 s on 16 vCPUs (AMD EPYC).", "all-electron r²SCAN single points without spin in PySCF, of the pair and its atoms (2 atoms): 189 s on 16 vCPUs (AMD EPYC)."]}